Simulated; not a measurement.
{"formula": "C16H24CaN6O10S4", "space_group": "P-1", "property": "Bader charges", "method": {"name": "r²SCAN+rVV10, with Bader's analysis of the density", "program": "our DFT code", "known_error": "In our tests on over 100 crystals, our DFT code's and VASP's mean charges of an element differed by 0.01 e in the median, and by about 0.3 e at most, in perchlorates, where our DFT code's match a calculation with all the electrons."}, "notes": ["Sites are numbered by element in the order of the structure's list, and are given only where an element's atoms differ by 0.05 e or more.", "A Bader charge is not an oxidation state: in a salt it's usually smaller, and in an alloy it also counts how the atoms share the space.", "Our own script averages the atoms' charges, and gives any maximum of the density on a bond between two like atoms of a non-metal or metalloid to those atoms.", "The remaining notes are on the crystal's structure and ground state.", "In a crystal of molecules, the gap in r²SCAN+rVV10 was typically 35 to 45% narrower than by G₀W₀ in our tests."], "structure": {"cell": {"a": 6.662, "b": 9.652, "c": 10.758, "alpha": 64.03, "beta": 86.61, "gamma": 83.13}, "sites": [["Ca", "1a", 0, 0, 0], ["C", "2i", 0.0468, 0.3665, 0.4234], ["C", "2i", 0.0913, 0.2451, 0.5529], ["C", "2i", 0.0907, 0.3439, 0.3056], ["C", "2i", 0.1774, 0.1023, 0.5638], ["C", "2i", 0.1789, 0.2014, 0.3162], ["C", "2i", 0.2227, 0.0765, 0.4463], ["C", "2i", 0.3112, 0.9246, 0.4612], ["C", "2i", 0.432, 0.547, 0.7098], ["O", "2i", 0.0992, 0.7363, 0.0985], ["O", "2i", 0.1348, 0.0565, 0.1665], ["O", "2i", 0.1638, 0.3343, 0.0474], ["O", "2i", 0.3024, 0.0638, 0.8854], ["O", "2i", 0.4589, 0.1545, 0.1568], ["N", "2i", 0.3365, 0.8116, 0.5822], ["N", "2i", 0.3847, 0.5652, 0.8236], ["N", "2i", 0.4174, 0.6738, 0.5874], ["H", "2i", -0.0242, 0.4781, 0.4128], ["H", "2i", 0.04, 0.6796, 0.0565], ["H", "2i", 0.0579, 0.2603, 0.6464], ["H", "2i", 0.0555, 0.4359, 0.2042], ["H", "2i", 0.2108, 0.0078, 0.6646], ["H", "2i", 0.2226, 0.6792, 0.1488], ["H", "2i", 0.3571, 0.1636, 0.8482], ["H", "2i", 0.3446, 0.6739, 0.8146], ["H", "2i", 0.3539, 0.9088, 0.3684], ["H", "2i", 0.4064, 0.9898, 0.8732], ["H", "2i", 0.3574, 0.4718, 0.9128], ["H", "2i", 0.4532, 0.6582, 0.4998], ["S", "2i", 0.239, 0.1857, 0.1597], ["S", "2i", 0.4844, 0.6276, 0.2884]], "relaxed_in": "r²SCAN+rVV10", "starting_structure": "a measured one from the Crystallography Open Database"}, "values": {"mean_charges_e": {"Ca": 1.68, "C": 0.17, "O": -1.36, "N": -0.98, "H": 0.36, "S": 1.61}, "charges_of_unlike_sites_e": {"C1": -0.02, "C2": -0.03, "C3": -0.01, "C4": -0.02, "C5": -0.2, "C6": 0.02, "C7": 0.67, "C8": 0.91, "O1": -1.27, "O2": -1.43, "O3": -1.41, "O4": -1.28, "O5": -1.41, "N1": -0.78, "N2": -1.3, "N3": -0.87, "H1": 0.06, "H2": 0.63, "H3": 0.07, "H4": 0.08, "H5": 0.1, "H6": 0.61, "H7": 0.6, "H8": 0.49, "H9": 0.08, "H10": 0.65, "H11": 0.51, "H12": 0.47, "S1": 3.38, "S2": -0.16}, "mean_basin_volumes_Å3": {"Ca": 12.0, "C": 9.6, "O": 18.8, "N": 13.8, "H": 4.1, "S": 19.1}}, "ground_state": {"method": "r²SCAN+rVV10", "program": "our DFT code", "energy_above_hull_meV_per_atom": 191, "magnetic_order": "none"}, "notes_on_the_results": {"notes": ["The remaining notes are on the crystal's structure and ground state.", "Its volume ends 5% smaller than in the measured structure from which it began. The calculation leaves out thermal and zero-point expansion."]}, "run_times": {"this_property": ["Our DFT code, r²SCAN+rVV10 single point with Bader charges (61 atoms, 72 k-points): 35 s on 16 vCPUs (AMD EPYC)."]}}